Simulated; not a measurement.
{"formula": "In2TiTa2Se6", "space_group": "C2/m", "property": "electric field gradients and quadrupole couplings", "method": {"name": "r²SCAN+rVV10", "program": "dft", "known_error": "In our tests on 74 crystals, 83 quadrupole couplings of various elements lay typically 10% from the measured ones, and within 25% four times in five, though small ones can be far off."}, "notes": ["The gradients are for atoms at rest. Vzz is the tensor's principal value of largest size. A coupling is the size of eQVzz/h, for the isotope's tabulated quadrupole moment Q (Stone, IAEA, INDC(NDS)-0833, 2021). A site's number counts its element's sites in the structure's order.", "Spin–orbit coupling is left out, which can move the gradients at and beside In and Ta. In our tests it moved some heavy elements' by next to nothing, and Bi's in Bi₂Se₃ by over half."], "caution": "Some of these results are doubtful; see the notes after them.", "values": {"sites": {"In": {"Vzz_1e21_V_per_m2": -18.2, "asymmetry": 0.59, "Vzz_axis": "along a (towards a neighbouring In)", "isotope": "115In", "quadrupole_coupling_size_MHz": 339, "highest_NQR_line_MHz": 54.9}, "Ti": {"Vzz_1e21_V_per_m2": 1.83, "asymmetry": 0.86, "isotope": "49Ti", "quadrupole_coupling_size_MHz": 11.0, "highest_NQR_line_MHz": 2.16}, "Ta": {"Vzz_1e21_V_per_m2": 9.48, "asymmetry": 0.62, "isotope": "181Ta", "quadrupole_coupling_size_MHz": 726, "highest_NQR_line_MHz": 149}, "Se1": {"Vzz_1e21_V_per_m2": 7.42, "asymmetry": 0.22}, "Se2": {"Vzz_1e21_V_per_m2": 4.44, "asymmetry": 0.28}}}, "structure": {"cell": {"a": 6.124, "b": 10.742, "c": 8.592, "beta": 104.16}, "sites": [["In", "4g", 0, 0.2741, 0], ["Ti", "2c", 0, 0, 0.5], ["Ta", "4h", 0, 0.3663, 0.5], ["Se", "4i", 0.3873, 0, 0.7139], ["Se", "8j", 0.1034, 0.1706, 0.3241]], "relaxed_in": "r²SCAN+rVV10", "starting_structure": "a calculated one from the Alexandria database"}, "ground_state": {"method": "r²SCAN+rVV10", "program": "dft", "energy_above_hull_meV_per_atom": 115, "magnetic_order": "none"}, "notes_on_the_results": {"notes": ["By Löwdin's projections, In's p orbital along the axis of Vzz holds 0.66 electrons, and the two across it 0.37 each on average. These counts move charge from anions to cations, so they compare only between sites with like neighbours, and to about 0.03 electron. In our tests such counts followed large changes of a gradient, but not always those of about 10%.", "At Ti, Ta, Se1 and Se2, a coarser mesh of k-points may change the gradient by up to a quarter, or by 0.04 × 10²¹ V/m² where it is small.", "Where the asymmetry is near 1, Vzz's sign and axis say little."]}, "run_times": {"this_property": ["r²SCAN+rVV10 single point with electric field gradients, 2 runs (11 atoms): 21 s (384 k-points) and 37 s (756 k-points) on 16 vCPUs (Intel Xeon).", "r²SCAN+rVV10 single point (11 atoms, 384 k-points): 35 s on 16 vCPUs (Intel Xeon).", "Together these used 25 vCPU-minutes."]}}